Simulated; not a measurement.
{"formula": "Y2Ni4IrGa3", "space_group": "P-4m2", "property": "relaxed structure and formation energy", "method": {"name": "r²SCAN", "program": "dft", "known_error": "On magnetic metals in our tests, it missed measured formation enthalpies by 0.08 eV per atom and volumes by 2% on average. Its competing phases and elements may have used any of our builds. Put on one zero, their energies agreed within 0.13 meV per atom in nine of ten, but about one magnetic run in fifty ended in another state."}, "notes": ["A learned potential took the relaxation's first steps, and DFT finished it. No distortion of lower symmetry was looked for, except any that an order of spins or orbitals brings, so the crystal may be unstable against one.", "The values with spin–orbit coupling rest on a further run, with no atom moved and the spins started along c. All the others leave it out.", "The hull is built from a list of measured and predicted phases of these elements, in the same method. Most of those were relaxed by a learned potential and then loosely by DFT, which in a few left the potential's cell as it was.", "In our tests the cohesive energies of 22 transition metals missed by 0.4 eV per atom on average, and a compound carries its elements' errors in proportion.", "The states at the Fermi level are averaged over about 0.1 eV.", "A label such as Ni1 counts that element's sites, in the structure's order.", "The formation energy is relative to hcp Y (ferromagnetic in r²SCAN, unlike the real metal; the moments lower that metal by about 40 meV per Y atom), ferromagnetic fcc Ni, fcc Ir and α-Ga.", "Our list of phases has no other structure of this formula, so none was compared."], "caution": "Some of these results are doubtful; see the notes after them.", "structure": {"cell": {"a": 3.912, "c": 10.349}, "sites": [["Y", "2g", 0, 0.5, 0.2535], ["Ni", "1a", 0, 0, 0], ["Ni", "1b", 0.5, 0.5, 0], ["Ni", "2g", 0, 0.5, 0.6425], ["Ir", "1c", 0.5, 0.5, 0.5], ["Ga", "1d", 0, 0, 0.5], ["Ga", "2g", 0, 0.5, 0.8711]], "relaxed_in": "r²SCAN", "before_relaxation": {"source": "a calculated one from the Alexandria database", "space_group": "P-4m2", "cell": {"a": 3.921, "c": 10.574}, "sites": [["Y", "2g", 0, 0.5, 0.2573], ["Ni", "1a", 0, 0, 0], ["Ni", "1b", 0.5, 0.5, 0], ["Ni", "2g", 0, 0.5, 0.6446], ["Ir", "1c", 0.5, 0.5, 0.5], ["Ga", "1d", 0, 0, 0.5], ["Ga", "2g", 0, 0.5, 0.8696]]}}, "values": {"formation_energy_eV_per_atom": -0.544, "energy_above_hull_meV_per_atom": 92, "cohesive_energy_eV_per_atom": 4.79, "band_gap_eV": 0.0, "states_at_fermi_level_per_eV_per_atom": 0.77, "unenhanced_sommerfeld_coefficient_mJ_per_K2_per_mol_of_atoms": 1.82, "density_g_per_cm3": 8.53, "volume_Å3_per_atom": 15.84, "magnetic_order": "ferromagnetic", "kind_of_order_is_decided_in_this_method": false, "net_moment_μB_per_formula_unit": 0.22, "formation_energy_with_spin_orbit_eV_per_atom": -0.546, "band_gap_with_spin_orbit_eV": 0.0, "dimensions_of_bonding": 3, "is_polar": false, "nearest_neighbours_Å": {"Ni–Ga": 2.37, "Ni–Ir": 2.45, "Y–Ni": 2.97}, "neighbours": {"Y": "8 Ni (4 at 2.97 and 4 at 3.27 Å), 6 Ga (4 at 3.05 and 2 at 3.21 Å) and 2 Ir at 3.21 Å", "Ni1 and Ni2": "4 Ga at 2.37 Å, 4 Ni at 2.77 Å and 4 Y at 3.27 Å [distorted cuboctahedron]", "Ni3": "3 Ga (1 at 2.37 and 2 at 2.45 Å), 2 Ir at 2.45 Å and 4 Y at 2.97 Å", "Ir": "4 Ni at 2.45 Å, 4 Ga at 2.77 Å and 4 Y at 3.21 Å [distorted cuboctahedron]", "Ga1": "4 Ni at 2.45 Å, 4 Ir at 2.77 Å and 4 Y at 3.21 Å [distorted cuboctahedron]", "Ga2": "5 Ni at 2.37 Å and 4 Y at 3.05 Å"}, "shortest_distances_of_other_pairs_Å": {"Ga–Ga": 3.84, "Y–Y": 3.91, "Ir–Ir": 3.91}, "lowest_mixture_of_other_formulas": [{"formula": "YNi3Ga2", "space_group": "P-62m", "share_of_atoms": 0.375, "formation_energy_eV_per_atom": -0.566, "structure_is_by_analogy": true}, {"formula": "YIrGa", "space_group": "Pnma", "share_of_atoms": 0.3, "formation_energy_eV_per_atom": -0.944, "structure_is_from": "the Materials Project"}, {"formula": "YNi4Ga", "space_group": "Cmmm", "share_of_atoms": 0.225, "formation_energy_eV_per_atom": -0.466, "structure_is_by_analogy": true}, {"formula": "Ni5Ga3", "space_group": "Cmmm", "share_of_atoms": 0.1, "formation_energy_eV_per_atom": -0.359, "structure_is_from": "the Materials Project"}], "energy_above_that_mixture_meV_per_atom": 92}, "notes_on_the_results": {"notes": ["The YNi₃Ga₂ in the mixture lies 14 meV per atom below a measured form, which is in space group P6/mmm (COD 1523637).", "The magnetic order is undecided, since the lowest states are too close to rank with confidence. DFT often gives a metal weak moments that the real one lacks, so this one's may not be real.", "Its states at the Fermi level have no value with spin–orbit coupling, since the ground state and the further runs with it and without it don't all have the same net moment, which may or may not be the coupling's doing."]}, "run_times": {"relaxation_and_ground_state": ["The learned potential PET-OMat, first guess at the structure, which DFT may not use (10 atoms): 13 s on 4 vCPUs (AMD EPYC).", "r²SCAN single point, 8 runs: from 16 s (10 atoms, 196 k-points, light settings) to 95 s (20 atoms, 98 k-points, spin-polarised, light settings) on 4 vCPUs (Intel Xeon), summing to 6.3 min.", "r²SCAN single point, 8 runs (spin-polarised): from 26 s (10 atoms, 588 k-points) to 85 s (20 atoms, 128 k-points, light settings) on 16 vCPUs (Intel Xeon), summing to 7.3 min.", "r²SCAN relaxation (10 atoms, 256 k-points, spin-polarised, 10 steps): 75 s on 16 vCPUs (Intel Xeon).", "r²SCAN single point with band energies (10 atoms, 648 k-points, bands at 149 k-points, spin-polarised): 58 s on 16 vCPUs (Intel Xeon).", "r²SCAN single point with density of states (10 atoms, 128 k-points, 1,024-point k-mesh for the density of states, spin-polarised): 28 s on 16 vCPUs (Intel Xeon).", "r²SCAN+SOC single point with density of states (10 atoms, 128 k-points, 1,024-point k-mesh for the density of states): 55 s on 16 vCPUs (Intel Xeon).", "Together these used 3.3 vCPU-hours."]}}